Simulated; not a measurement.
{"material": "SrSn₀.₂₅Ti₀.₇₅O₃/CaTiO₃ on SrTiO₃(001)", "family": "junctions of perovskite oxides", "design": {"substrate": "SrTiO3", "face": "001", "first": "SrSn0.25Ti0.75O3", "second": "CaTiO3"}, "junction": "SrSn₀.₂₅Ti₀.₇₅O₃/CaTiO₃ on SrTiO₃(001)", "structure": "perovskite", "substrate": "SrTiO₃", "face": "(001)", "method": {"program": "dft", "version": "0.2.0 for most permittivities and relaxations of superlattices", "settings": "PAW at 520 eV. Each layer is relaxed in r²SCAN as a strained bulk crystal. Its band edges are those of a dielectric-dependent hybrid, which is PBE0 with its share of exact exchange set once to the inverse of the layer's electronic permittivity in r²SCAN. r²SCAN adds the shifts from a finer k-mesh and from spin–orbit coupling. The potentials at the atoms of an r²SCAN superlattice line up the two layers, whose middles are held while the interfaces relax, and the barriers are the mean of its two interfaces'."}, "check_against_measurements": {"summary": "The barrier for holes was compared with five measured junctions (Schafranek et al., 2011; Treske et al., 2015; Baniecki et al., 2017; Kim et al., 2019; Hoffmann et al., 2026), which are too few for a verdict. Two of the five are photoemission values that their authors think 0.3 and 0.4 eV too small, and two more junctions were left out since laboratories disagree. Its mean error was 0.58 eV in a value, more than the measured values' mean size of 0.34 eV, and 0.43 eV in a change between two junctions, which beats predicting no change (0.73 eV) only through one of the five. Two barriers calculated as 1.1 eV were measured as 0.16 and 0.30 eV, and one calculated as −0.54 eV as 0.15 eV. HSE06, which hadn't been chosen beforehand, did better on the same five, with 0.37 eV in a value and 0.16 eV in a change. The barrier for electrons did worse than predicting no change, with a mean error of 1.2 eV on six junctions, whose values were derived from valence offsets and gaps, or from tunnelling fits that their authors call underestimates (Kim et al., 2017 and 2019; Cho et al., 2021). Alloys and the gaps are unchecked.", "properties": {"barrier for holes": {"bar": "missed, with too few cases, an error in a change of 0.43 eV, against a bar of 0.35 and 0.73 for predicting no change, and an error in a value of 0.58 eV, against a bar of 0.17", "least_change_taken_as_resolved": "0.75 eV"}}, "failed": {"barrier for electrons": "an error in a change of 0.83 eV, against a bar of 0.13 and 0.27 for predicting no change"}}, "warnings": "An alloy is one small ordered cell, the interfaces are undoped, and the atoms don't vibrate. Whether a layer could be grown, or would relax its strain, separate or take another structure, is untested. Each bulk layer keeps a centre of inversion, so a ferroelectric is calculated unpolarised. The superlattice's free planes can polarise. In five junctions with a titanate, barring their moves in the plane changed the r²SCAN line-up by up to 0.05 eV. Relaxed in the DFT code's r²SCAN, eleven alloys' lattice constants lay from 0.1% below to 0.8% above the interpolated ones, so an alloy's strains can be out by that much. Two B cations in equal amounts are in rock-salt order, whose gap may be far from a random alloy's. The layers share an AO plane at one interface and a BO₂ plane at the other, and the barriers are the mean of the two. Those planes leave no charge even where the cations' valences differ, so any electron gas is left out.", "definitions": "The barrier for electrons is the second layer's conduction edge less the first's, and that for holes is the first's valence edge less the second's. Of the four methods, the last is the result, and the only one that the check against measurements speaks of. The substrate only sets the lattice in the plane. Strain is positive under tension, against a lattice that in an alloy is interpolated linearly between calculated ones.", "barriers_from_the_first_layer_into_the_second_eV": {"r²SCAN": {"electrons": 0.148, "holes": 0.09}, "HSE06": {"electrons": 0.192, "holes": 0.045}, "dielectric-dependent hybrid": {"electrons": 0.109, "holes": -0.087}, "that hybrid with spin–orbit coupling": {"electrons": 0.108, "holes": -0.087}}, "calculated_alignment": "between straddling and staggered, as one barrier is under 0.1 eV", "layers": [{"material": "SrSn₀.₂₅Ti₀.₇₅O₃", "is_an_ordered_model_of_an_alloy": true, "strains_along_the_cell_vectors_in_the_plane_percent": [-0.88, -0.88], "principal_strains_in_the_plane_percent": [-0.88, -0.88], "strain_along_the_growth_percent": 1.07, "mean_bonds_A": {"Sn–O": 2.036, "Ti–O": 1.958}, "mean_B_O_B_angles_degrees": {"in the plane": 166.2, "across the plane": 179.9}, "electronic_permittivity_r2scan": 5.04, "share_of_exact_exchange": 0.198, "orbitals_of_the_edges_r2scan": {"valence": {"O 2p": 0.993, "Ti 3d": 0.007}, "conduction": {"Ti 3d": 1.0}}, "gap_eV": {"r²SCAN": 2.453, "HSE06": 3.559, "dielectric-dependent hybrid": 3.819, "that hybrid with spin–orbit coupling": 3.813}, "structure_before_relaxing_A": {"symbols": ["O", "O", "O", "O", "O", "O", "O", "O", "O", "O", "O", "O", "Sn", "Ti", "Ti", "Ti", "Sr", "Sr", "Sr", "Sr"], "cell": [[5.524, 0.0, 0.0], [0.0, 5.524, 0.0], [0.0, 0.0, 7.923876]], "positions": [[1.2429, 1.5191, -0.198082], [4.0049, 1.2429, 0.198082], [1.5191, 4.2811, -0.198082], [4.2811, 4.0049, 0.198082], [0.276221, 0.0, 1.980969], [2.485779, 2.762, 1.980969], [1.2429, 1.5191, 4.16002], [4.0049, 1.2429, 3.763856], [1.5191, 4.2811, 4.16002], [4.2811, 4.0049, 3.763856], [-0.276221, 0.0, 5.942907], [3.038221, 2.762, 5.942907], [0.0, 0.0, 0.0], [2.762, 2.762, 0.0], [0.0, 0.0, 3.961938], [2.762, 2.762, 3.961938], [2.762, 0.0, 1.980969], [0.0, 2.762, 1.980969], [2.762, 0.0, 5.942907], [0.0, 2.762, 5.942907]]}, "structure_after_relaxing_A": {"symbols": ["O", "O", "O", "O", "O", "O", "O", "O", "O", "O", "O", "O", "Sn", "Ti", "Ti", "Ti", "Sr", "Sr", "Sr", "Sr"], "cell": [[5.524, 0.0, 0.0], [0.0, 5.524, 0.0], [9e-05, -0.00054, 7.965948]], "positions": [[1.168858, 1.661382, 7.964212], [3.862079, 1.168765, 0.001537], [1.662011, 4.354695, 7.964411], [4.355232, 3.862078, 0.001736], [0.002402, 3.3e-05, 2.044869], [2.759821, 2.761837, 2.006985], [1.471473, 1.291595, 3.98459], [4.23218, 1.471159, 3.981494], [1.29191, 4.052301, 3.984454], [4.052617, 4.231865, 3.981358], [5.521688, -0.000573, 5.921079], [2.764269, 2.761623, 5.958963], [0.0, 0.0, 0.0], [2.762, 2.762, 0.0], [4.5e-05, -0.00027, 3.982974], [2.762045, 2.76173, 3.982974], [2.761827, -0.00038, 2.049445], [0.000312, 2.761648, 2.049459], [2.762263, -0.000159, 5.916503], [-0.000222, 2.761812, 5.916489]]}}, {"material": "CaTiO₃", "is_an_ordered_model_of_an_alloy": false, "strains_along_the_cell_vectors_in_the_plane_percent": [2.28, 2.28], "principal_strains_in_the_plane_percent": [2.28, 2.28], "strain_along_the_growth_percent": -1.46, "mean_bonds_A": {"Ti–O": 1.975}, "mean_B_O_B_angles_degrees": {"in the plane": 156.4, "across the plane": 153.1}, "electronic_permittivity_r2scan": 5.69, "share_of_exact_exchange": 0.176, "orbitals_of_the_edges_r2scan": {"valence": {"O 2p": 0.993}, "conduction": {"O 2p": 0.022, "Ti 3d": 0.977}}, "gap_eV": {"r²SCAN": 2.691, "HSE06": 3.796, "dielectric-dependent hybrid": 3.841, "that hybrid with spin–orbit coupling": 3.834}, "structure_before_relaxing_A": {"symbols": ["O", "O", "O", "O", "O", "O", "O", "O", "O", "O", "O", "O", "Ti", "Ti", "Ti", "Ti", "Ca", "Ca", "Ca", "Ca"], "cell": [[5.524, 0.0, 0.0], [0.0, 5.524, 0.0], [0.0, 0.0, 7.535498]], "positions": [[1.2429, 1.5191, -0.188392], [4.0049, 1.2429, 0.188392], [1.5191, 4.2811, -0.188392], [4.2811, 4.0049, 0.188392], [0.276194, 0.0, 1.883874], [2.485806, 2.762, 1.883874], [1.2429, 1.5191, 3.956141], [4.0049, 1.2429, 3.579357], [1.5191, 4.2811, 3.956141], [4.2811, 4.0049, 3.579357], [-0.276194, 0.0, 5.651623], [3.038194, 2.762, 5.651623], [0.0, 0.0, 0.0], [2.762, 2.762, 0.0], [0.0, 0.0, 3.767749], [2.762, 2.762, 3.767749], [2.762, 0.0, 1.883874], [0.0, 2.762, 1.883874], [2.762, 0.0, 5.651623], [0.0, 2.762, 5.651623]]}, "structure_after_relaxing_A": {"symbols": ["O", "O", "O", "O", "O", "O", "O", "O", "O", "O", "O", "O", "Ti", "Ti", "Ti", "Ti", "Ca", "Ca", "Ca", "Ca"], "cell": [[5.524, 0.0, 0.0], [0.0, 5.524, 0.0], [0.0, 0.0, 7.526673]], "positions": [[1.194969, 1.569515, 7.216688], [3.956969, 1.192485, 0.309985], [1.567031, 4.331515, 7.216688], [4.329031, 3.954485, 0.309985], [0.437428, 0.104485, 1.881668], [2.324572, 2.866485, 1.881668], [1.194969, 1.569515, 4.073322], [3.956969, 1.192485, 3.453351], [1.567031, 4.331515, 4.073322], [4.329031, 3.954485, 3.453351], [5.086572, -0.104485, 5.645005], [3.199428, 2.657515, 5.645005], [0.0, -0.0, 0.0], [2.762, 2.762, 0.0], [0.0, -0.0, 3.763337], [2.762, 2.762, 3.763337], [2.803752, -0.211277, 1.881668], [-0.041752, 2.550723, 1.881668], [2.720248, 0.211277, 5.645005], [0.041752, 2.973277, 5.645005]]}}], "superlattice": {"thicknesses_A": {"CaTiO₃": 20.7, "SrSn₀.₂₅Ti₀.₇₅O₃": 25.9}, "atoms_held": [1, 3, 6, 8, 11, 14, 17, 20, 23, 26, 29, 31, 34, 36, 39, 42, 45, 48, 51, 53, 56, 59, 63, 66, 70, 73, 76, 79, 82, 85, 89, 92, 95, 98, 102, 105, 108, 111, 115, 118], "structure_before_relaxing_A": {"symbols": ["O", "O", "O", "O", "O", "O", "O", "O", "O", "O", "O", "O", "O", "O", "O", "O", "O", "O", "O", "O", "O", "O", "O", "O", "O", "O", "O", "O", "O", "O", "O", "O", "O", "Ti", "Ti", "Ti", "Ti", "Ti", "Ti", "Ti", "Ti", "Ti", "Ti", "Ti", "Ca", "Ca", "Ca", "Ca", "Ca", "Ca", "Ca", "Ca", "Ca", "Ca", "Ca", "O", "O", "O", "O", "O", "O", "O", "O", "O", "O", "O", "O", "O", "O", "O", "O", "O", "O", "O", "O", "O", "O", "O", "O", "O", "O", "O", "O", "O", "O", "O", "O", "O", "O", "O", "O", "O", "O", "O", "Sn", "Sn", "Sn", "Ti", "Ti", "Ti", "Ti", "Ti", "Ti", "Ti", "Ti", "Ti", "Ti", "Sr", "Sr", "Sr", "Sr", "Sr", "Sr", "Sr", "Sr", "Sr", "Sr", "Sr", "Sr", "Sr"], "cell": [[5.524, 0.0, 0.0], [0.0, 5.524, 0.0], [0.000292, -0.001755, 46.587682]], "positions": [[1.195262, 1.56776, 46.277697], [1.194969, 1.569515, 7.216688], [1.194969, 1.569515, 14.743361], [3.956969, 1.192485, 7.836658], [3.956969, 1.192485, 15.363331], [1.567323, 4.32976, 46.277697], [1.567031, 4.331515, 7.216688], [1.567031, 4.331515, 14.743361], [4.329031, 3.954485, 7.836658], [4.329031, 3.954485, 15.363331], [0.437428, 0.104485, 1.881668], [0.437428, 0.104485, 9.408341], [0.437428, 0.104485, 16.935014], [2.324572, 2.866485, 1.881668], [2.324572, 2.866485, 9.408341], [2.324572, 2.866485, 16.935014], [1.194969, 1.569515, 4.073322], [1.194969, 1.569515, 11.599995], [1.194969, 1.569515, 19.126668], [3.956969, 1.192485, 3.453351], [3.956969, 1.192485, 10.980024], [3.956969, 1.192485, 18.506697], [1.567031, 4.331515, 4.073322], [1.567031, 4.331515, 11.599995], [1.567031, 4.331515, 19.126668], [4.329031, 3.954485, 3.453351], [4.329031, 3.954485, 10.980024], [4.329031, 3.954485, 18.506697], [5.086572, 5.419515, 5.645005], [5.086572, 5.419515, 13.171678], [3.199428, 2.657515, 5.645005], [3.199428, 2.657515, 13.171678], [3.199428, 2.657515, 20.698351], [0.0, 0.0, -0.0], [5.524, 0.0, 7.526673], [5.524, 0.0, 15.053346], [2.762, 2.762, 7.526673], [2.762, 2.762, 15.053346], [5.524, 0.0, 3.763337], [5.524, 0.0, 11.29001], [5.524, 0.0, 18.816683], [2.762, 2.762, 3.763337], [2.762, 2.762, 11.29001], [2.762, 2.762, 18.816683], [2.803752, 5.312723, 1.881668], [2.803752, 5.312723, 9.408341], [2.803752, 5.312723, 16.935014], [5.482248, 2.550723, 1.881668], [5.482248, 2.550723, 9.408341], [5.482248, 2.550723, 16.935014], [2.720248, 0.211277, 5.645005], [2.720248, 0.211277, 13.171678], [0.041752, 2.973277, 5.645005], [0.041752, 2.973277, 13.171678], [0.041752, 2.973277, 20.698351], [1.16879, 1.661787, 22.688102], [1.16888, 1.661247, 30.65405], [1.168971, 1.660707, 38.619998], [3.862101, 1.16863, 22.691375], [3.862192, 1.16809, 30.657323], [3.862282, 1.16755, 38.623271], [3.862079, 1.168765, 0.001537], [1.661943, 4.3551, 22.688301], [1.662033, 4.35456, 30.654249], [1.662123, 4.35402, 38.620197], [4.355254, 3.861943, 22.691574], [4.355344, 3.861403, 30.657522], [4.355434, 3.860863, 38.62347], [4.355232, 3.862078, 0.001736], [0.002425, -0.000102, 24.734707], [0.002515, -0.000642, 32.700655], [0.002605, -0.001182, 40.666603], [2.759844, 2.761702, 24.696823], [2.759934, 2.761162, 32.662771], [2.760024, 2.760622, 40.628719], [1.471495, 1.29146, 26.674428], [1.471586, 1.29092, 34.640376], [1.471676, 1.29038, 42.606324], [4.232202, 1.471024, 26.671332], [4.232292, 1.470484, 34.63728], [4.232382, 1.469944, 42.603228], [1.291933, 4.052166, 26.674292], [1.292022, 4.051626, 34.64024], [1.292112, 4.051086, 42.606188], [4.052639, 4.23173, 26.671196], [4.05273, 4.23119, 34.637144], [4.05282, 4.23065, 42.603092], [5.521621, -0.000168, 20.644969], [5.52171, -0.000708, 28.610917], [5.521801, -0.001248, 36.576865], [5.521891, 5.522212, 44.542813], [2.764291, 2.761488, 28.648801], [2.764381, 2.760948, 36.614749], [2.764471, 2.760408, 44.580697], [5.524022, -0.000135, 22.689838], [5.524113, -0.000675, 30.655786], [5.524202, -0.001215, 38.621734], [2.762022, 2.761865, 22.689838], [2.762112, 2.761325, 30.655786], [2.762202, 2.760785, 38.621734], [2.762, 2.762, -0.0], [5.524068, -0.000405, 26.672812], [5.524158, -0.000945, 34.63876], [5.524248, -0.001485, 42.604708], [2.762067, 2.761595, 26.672812], [2.762158, 2.761055, 34.63876], [2.762248, 2.760515, 42.604708], [2.761849, -0.000515, 24.739283], [2.761939, -0.001055, 32.705231], [2.762029, 5.522405, 40.671179], [0.000335, 2.761513, 24.739297], [0.000425, 2.760973, 32.705245], [0.000515, 2.760433, 40.671193], [2.762195, 0.000246, 20.640393], [2.762285, -0.000294, 28.606341], [2.762375, -0.000834, 36.572289], [2.762465, -0.001374, 44.538237], [5.5238, 2.761677, 28.606327], [5.52389, 2.761137, 36.572275], [5.52398, 2.760597, 44.538223]]}, "structure_after_relaxing_A": {"symbols": ["O", "O", "O", "O", "O", "O", "O", "O", "O", "O", "O", "O", "O", "O", "O", "O", "O", "O", "O", "O", "O", "O", "O", "O", "O", "O", "O", "O", "O", "O", "O", "O", "O", "Ti", "Ti", "Ti", "Ti", "Ti", "Ti", "Ti", "Ti", "Ti", "Ti", "Ti", "Ca", "Ca", "Ca", "Ca", "Ca", "Ca", "Ca", "Ca", "Ca", "Ca", "Ca", "O", "O", "O", "O", "O", "O", "O", "O", "O", "O", "O", "O", "O", "O", "O", "O", "O", "O", "O", "O", "O", "O", "O", "O", "O", "O", "O", "O", "O", "O", "O", "O", "O", "O", "O", "O", "O", "O", "O", "Sn", "Sn", "Sn", "Ti", "Ti", "Ti", "Ti", "Ti", "Ti", "Ti", "Ti", "Ti", "Ti", "Sr", "Sr", "Sr", "Sr", "Sr", "Sr", "Sr", "Sr", "Sr", "Sr", "Sr", "Sr", "Sr"], "cell": [[5.524, 0.0, 0.0], [0.0, 5.524, 0.0], [0.000292, -0.001755, 46.587682]], "positions": [[1.224483, 1.547345, 46.365184], [1.194969, 1.569515, 7.216688], [1.162833, 1.548951, 14.725586], [3.956969, 1.192485, 7.836658], [3.95494, 1.14711, 15.349882], [1.539063, 4.312336, 46.365346], [1.567031, 4.331515, 7.216688], [1.595821, 4.315394, 14.757472], [4.329031, 3.954485, 7.836658], [4.328886, 3.915183, 15.363604], [0.391363, 0.08138, 1.861317], [0.437428, 0.104485, 9.408341], [0.427409, 0.13193, 16.933394], [2.37426, 2.845171, 1.860375], [2.324572, 2.866485, 9.408341], [2.351981, 2.798195, 16.92694], [1.141711, 1.55568, 4.051631], [1.194969, 1.569515, 11.599995], [1.186753, 1.61589, 19.12586], [3.934042, 1.11812, 3.44422], [3.956969, 1.192485, 10.980024], [3.976917, 1.194548, 18.565858], [1.618373, 4.318135, 4.052418], [1.567031, 4.331515, 11.599995], [1.572796, 4.320147, 18.994366], [4.353444, 3.88196, 3.444689], [4.329031, 3.954485, 10.980024], [4.337747, 3.98052, 18.520034], [5.085883, 5.394838, 5.637506], [5.086572, 5.419515, 13.171678], [3.198355, 2.632232, 5.637029], [3.199428, 2.657515, 13.171678], [3.104598, 2.786483, 20.751274], [0.040769, -0.11465, -0.015023], [5.524, 0.0, 7.526673], [5.501043, 0.102879, 15.037087], [2.762, 2.762, 7.526673], [2.781891, 2.858034, 15.051718], [5.489947, 0.103114, 3.762535], [5.524, -0.0, 11.29001], [5.433536, -0.032862, 18.771899], [2.792153, 2.865981, 3.753782], [2.762, 2.762, 11.29001], [2.6366, 2.769821, 18.845114], [2.780103, 5.319016, 1.813012], [2.803752, 5.312723, 9.408341], [2.759043, 5.353184, 16.942748], [5.509099, 2.559435, 1.815175], [5.482248, 2.550723, 9.408341], [5.474738, 2.574009, 16.958607], [2.712337, 0.241655, 5.629171], [2.720248, 0.211277, 13.171678], [0.047349, 3.00204, 5.629449], [0.041752, 2.973277, 13.171678], [-0.052193, 2.925006, 20.726549], [1.154067, 1.688339, 22.451929], [1.16888, 1.661247, 30.65405], [1.167145, 1.664896, 38.597848], [3.855363, 1.194003, 22.866828], [3.862192, 1.16809, 30.657323], [3.865972, 1.172914, 38.654236], [3.978349, 1.237699, 0.181922], [1.629126, 4.3465, 22.627911], [1.662033, 4.35456, 30.654249], [1.6681, 4.357065, 38.598732], [4.333955, 3.900703, 22.903773], [4.355344, 3.861403, 30.657522], [4.351616, 3.863097, 38.65602], [4.314933, 4.001902, 0.184069], [0.158113, 0.079982, 24.748126], [0.002515, -0.000642, 32.700655], [0.086347, -0.00202, 40.682849], [2.610386, 2.745394, 24.715388], [2.759934, 2.761162, 32.662771], [2.682976, 2.759554, 40.644181], [1.458735, 1.324742, 26.772008], [1.471586, 1.29092, 34.640376], [1.435201, 1.324969, 42.712873], [4.209376, 1.462718, 26.638658], [4.232292, 1.470484, 34.63728], [4.200875, 1.445429, 42.540628], [1.316684, 4.08965, 26.73009], [1.292022, 4.051626, 34.64024], [1.317411, 4.083553, 42.711135], [4.090524, 4.219383, 26.600655], [4.05273, 4.23119, 34.637144], [4.07224, 4.207285, 42.540232], [5.258415, -0.152236, 20.699351], [5.471386, -0.001422, 28.614668], [5.521801, -0.001248, 36.576865], [5.348497, 5.515312, 44.585272], [2.806261, 2.785549, 28.656451], [2.764381, 2.760948, 36.614749], [2.938994, 2.754961, 44.592908], [5.511994, 0.034257, 22.708632], [5.524113, -0.000675, 30.655786], [5.527133, -0.001457, 38.635956], [2.783766, 2.792707, 22.717931], [2.762112, 2.761325, 30.655786], [2.750278, 2.762302, 38.617941], [2.725502, 2.646515, -0.040146], [5.531168, -0.046625, 26.68007], [5.524158, -0.000945, 34.63876], [5.522939, -0.010984, 42.650826], [2.749829, 2.704751, 26.683405], [2.762158, 2.761055, 34.63876], [2.780997, 2.752495, 42.601691], [2.765547, -0.046191, 24.77276], [2.761939, -0.001055, 32.705231], [2.760778, 5.519629, 40.685328], [0.010908, 2.731452, 24.7577], [0.000425, 2.760973, 32.705245], [0.00735, 2.757271, 40.687124], [2.71048, 0.136453, 20.746238], [2.770512, -0.027802, 28.615093], [2.762375, -0.000834, 36.572289], [2.770287, -0.010585, 44.550799], [5.514435, 2.743412, 28.612097], [5.52389, 2.761137, 36.572275], [5.519269, 2.752019, 44.552662]]}}, "run_times": ["r²SCAN relaxation of a strained layer in the DFT code, 4 runs (20 atoms): 21 to 79 s each on 16 vCPUs (AMD EPYC, Intel Xeon).", "r²SCAN bands and permittivity of a strained layer in the DFT code, 2 runs (20 atoms): 64 to 182 s each on 16 vCPUs (AMD EPYC, Intel Xeon).", "r²SCAN, HSE06, dielectric-dependent hybrid and spin–orbit levels of a strained layer in the DFT code, 2 runs (20 atoms): 117 to 139 s each on 16 vCPUs (AMD EPYC, Intel Xeon).", "r²SCAN relaxation of the superlattice (120 atoms): 305 s on 16 vCPUs (Intel Xeon)."]}